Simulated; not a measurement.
{"reaction": "TiCl3(iPr-amd) → TiCl3 + iPr-amd", "what": "Loss of iPr-amd from trichloro(N,N'-diisopropylacetamidinato)titanium as a radical, in the gas", "ligands": {"iPr-amd": "N,N'-diisopropylacetamidinato"}, "about": "Each species is calculated as one uncharged molecule in vacuum, in its lowest form found, whatever its form in a real solid, liquid or vapour. Molecules are chosen to fill series, and some have never been made.", "series": ["Loss of iPr-amd from MCl3(iPr-amd) as a radical, in the gas", "Loss of X from TiCl3X as a radical, in the gas"], "method": {"program": "The DFT code, in Gaussian basis sets, with all electrons and scalar relativity (X2C).", "structures": "Shapes, conformers and spins were searched with the learned potential OrbMol-v2. The lowest few of each spin were then relaxed in PBE0-D3(BJ), which also gave the harmonic vibrations. That used x2c-TZVPPall on C and H, and the energies' basis on other atoms.", "energies": "Single points on those structures, each with a search for lower electronic states, in x2c-TZVPPall (quadruple zeta from K on) with added diffuse functions, and with no counterpoise correction. Open shells are unrestricted, and so is a singlet where that lowers it. Each species has the spin that is lowest in ωB97M-V, which is the main method. ωB97M(2) is a double hybrid. Its second-order term can fail badly for a partly filled d shell, above all in the first row.", "CCSD(T)": "On restricted Hartree–Fock orbitals, in x2c-TZVPPall, plus MP2's change on going to x2c-QZVPPall with added diffuse functions. Hf to Hg instead have cc-pwCVTZ-PP and cc-pwCVQZ-PP, with core potentials. The valence is correlated, with any shells just under it, and the rest is frozen. It isn't extrapolated to a complete basis.", "thermal_terms": "An ideal gas at 1 bar, of rigid rotors with PBE0-D3(BJ)'s unscaled harmonic vibrations. The entropy of modes under about 100 cm⁻¹ is damped by Grimme's formula. Only one conformer counts, so entropies and free energies of floppy molecules are rough. All the methods share these terms, and the spin–orbit shift.", "charges_and_bond_orders": "Intrinsic charges and spin populations come from the DFT code's own form of intrinsic atomic orbitals, and bond orders are Wiberg–Mayer indices in similar orbitals.", "spin_orbit_coupling": "Only degenerate radicals' first-order lowering is counted, from their PBE0 orbitals, or for a free atom from the DFT code's built-in PBE atom."}, "check_against_measurements": "This reaction counts as unchecked, as the check had too few cases like it. On 30 measured transition metals' bond enthalpies (nearly all to F, Cl or methyl, and none of them to Zr or Hf), ωB97M-V is off by a mean of 18 kJ/mol (4.8%), and passes the marks that were set beforehand.", "check_of_the_search": "Of 139 random reactions that were searched again, with 2.5 times the effort and other random starts, 0 of 263 species and 2 of 32 saddles came out over 4 kJ/mol lower. The largest fall in a barrier was 41 kJ/mol (13%). The reaction enthalpies moved by a mean of 0.1 kJ/mol (0.04%). That leaves out 1 whose repeat hadn't ended.", "doubts": ["Some of these results are doubtful; see the notes after them."], "products_less_reactants": {"enthalpy_at_298_K_kJ_per_mol": {"ωB97M-V": 325.6, "PBE0-D3(BJ)": 336.6, "r²SCAN-D4": 349.1, "ωB97M(2)": 359.7, "CCSD(T)": 366.6}, "agreement": "The 5 values agree on its sign. They span 41 kJ/mol, or 13% of ωB97M-V's.", "its_parts_kJ_per_mol": {"ωB97M-V electronic energy": 337.0, "spin–orbit shift": 0.0, "PBE0-D3(BJ) zero-point energy": -11.8, "heating to 298 K": 0.4}, "PBE0-D3(BJ)_entropy_at_298_K_J_per_mol_K": 204, "ωB97M-V_Gibbs_energy_at_1_bar_kJ_per_mol": {"298 K": 265, "500 K": 223, "700 K": 182}, "D3(BJ)_dispersion's_part_of_PBE0's_value_kJ_per_mol": 35.2}, "the_broken_bond_in_PBE0-D3(BJ)": {"ligand": "iPr-amd", "binds": "by 2 of its 2 possible donor atoms", "distances_Å": {"Ti–N": [2.024, 2.066]}, "sum_of_those_bonds'_orders": 1.2, "ligand's_intrinsic_charge_e": -0.16, "ligand's_Bader_charge_e": -0.41, "electronic_energy_to_part_the_unrelaxed_fragments_kJ_per_mol": 444, "their_relaxation_afterwards_kJ_per_mol": {"the rest": -60, "the ligand": -37}}, "ceilings_on_the_rate": {"method": "A rough ceiling, as no path was searched: the equilibrium constant, times the rate at which the two products would rejoin if every collision of hard spheres 5 Å across did so, and at most kT/h. A barrier to rejoining, a change of spin or the need to line up makes the real rate lower, perhaps by powers of ten. It's the forward rate alone, in the high-pressure limit, so a small molecule at a reactor's pressure can be far slower, and a surface far faster. The rates aren't checked against measurements, and an error of 10 kJ/mol changes one 8-fold at 300 °C. The methods share their entropies, whose error can be tenfold too, and isn't in the spread.", "200 °C": {"log10_of_the_rate_per_s": {"ωB97M-V": -15.5, "PBE0-D3(BJ)": -16.8, "r²SCAN-D4": -18.1, "ωB97M(2)": -19.3, "CCSD(T)": -20.1}, "spread_across_methods_in_powers_of_ten": 4.5, "in_ωB97M-V": {"set_by": "the products' parting", "ΔH_kJ_per_mol": 324, "log10_of_the_prefactor_of_exp(−ΔH/RT)_per_s": 20.2}}, "300 °C": {"log10_of_the_rate_per_s": {"ωB97M-V": -9.3, "PBE0-D3(BJ)": -10.3, "r²SCAN-D4": -11.4, "ωB97M(2)": -12.4, "CCSD(T)": -13.0}, "spread_across_methods_in_powers_of_ten": 3.7, "in_ωB97M-V": {"set_by": "the products' parting", "ΔH_kJ_per_mol": 322, "log10_of_the_prefactor_of_exp(−ΔH/RT)_per_s": 20.1}}, "400 °C": {"log10_of_the_rate_per_s": {"ωB97M-V": -4.9, "PBE0-D3(BJ)": -5.8, "r²SCAN-D4": -6.8, "ωB97M(2)": -7.6, "CCSD(T)": -8.1}, "spread_across_methods_in_powers_of_ten": 3.2, "in_ωB97M-V": {"set_by": "the products' parting", "ΔH_kJ_per_mol": 321, "log10_of_the_prefactor_of_exp(−ΔH/RT)_per_s": 20.0}}}, "species": [{"species": "TiCl3(iPr-amd)", "name": "trichloro(N,N'-diisopropylacetamidinato)titanium", "formula": "C8H17Cl3N2Ti", "spin": "singlet", "starts_relaxed": {"by the learned potential": 36, "by DFT, until clearly higher": 2}, "in_PBE0-D3(BJ)": {"bonds_to_the_centre": [{"ligand": "Cl", "count": 1, "distances_Å": {"Ti–Cl": 2.187}, "bond_order": 1.03, "relaxed_force_constant_N_per_m": 227, "ligand's_intrinsic_charge_e": -0.34}, {"ligand": "Cl", "count": 1, "distances_Å": {"Ti–Cl": 2.238}, "bond_order": 0.9, "relaxed_force_constant_N_per_m": 189, "ligand's_intrinsic_charge_e": -0.4}, {"ligand": "Cl", "count": 1, "distances_Å": {"Ti–Cl": 2.227}, "bond_order": 0.93, "relaxed_force_constant_N_per_m": 188, "ligand's_intrinsic_charge_e": -0.39}, {"ligand": "iPr-amd", "count": 1, "binds": "by 2 of its 2 possible donor atoms", "distances_Å": {"Ti–N": [2.024, 2.066]}, "sum_of_those_bonds'_orders": 1.2, "ligand's_intrinsic_charge_e": -0.16}], "angles_degrees": {"Cl–Ti–Cl": [96, 103, 112], "Cl–Ti–N": [91, 100, 110, 134, 151], "N–Ti–N": [64]}, "centre's_charge_e": {"intrinsic": 1.28, "Bader": 2.15}, "dipole_moment_D": 6.86, "highest_filled_level_eV": -6.85, "orbital_gap_eV": 4.13, "zero_point_energy_kJ_per_mol": 654.5, "entropy_at_298_K_J_per_mol_K": 596, "strongest_harmonic_infrared_bands_[cm⁻¹,km/mol]": [[404, 156], [478, 112], [1270, 133], [1528, 234], [1585, 238]], "atoms_Å": "Ti 0.000 0.000 0.000; Cl 2.179 -0.188 0.041; Cl -0.359 2.024 0.885; Cl -0.956 -1.165 1.640; C 0.508 -3.598 -0.691; C -0.583 -2.917 -1.497; C -1.970 -3.390 -1.084; N -0.459 -1.477 -1.369; C -0.826 -0.595 -2.272; C -1.389 -0.905 -3.618; N -0.621 0.640 -1.817; C -0.924 1.841 -2.576; C -2.242 2.457 -2.132; C 0.227 2.830 -2.497; H 1.494 -3.251 -1.000; H 0.459 -4.679 -0.834; H 0.390 -3.388 0.372; H -0.424 -3.176 -2.550; H -2.157 -3.141 -0.039; H -2.053 -4.472 -1.204; H -2.747 -2.919 -1.689; H -0.686 -0.597 -4.394; H -1.590 -1.966 -3.731; H -2.315 -0.351 -3.774; H -1.025 1.543 -3.625; H -2.475 3.334 -2.740; H -3.062 1.744 -2.232; H -2.185 2.765 -1.088; H 0.022 3.692 -3.133; H 1.158 2.368 -2.829; H 0.366 3.182 -1.475"}}, {"species": "TiCl3", "name": "titanium trichloride", "formula": "Cl3Ti", "spin": "doublet", "⟨S²⟩_in_ωB97M-V": 0.753, "starts_relaxed": {"by the learned potential": 16, "by DFT, until clearly higher": 5}, "in_PBE0-D3(BJ)": {"bonds_to_the_centre": [{"ligand": "Cl", "count": 3, "distances_Å": {"Ti–Cl": 2.19}, "bond_order": 0.99, "relaxed_force_constant_N_per_m": 248, "ligand's_intrinsic_charge_e": -0.4}], "angles_degrees": {"Cl–Ti–Cl": [120]}, "centre's_charge_e": {"intrinsic": 1.18, "Bader": 1.81}, "centre's_intrinsic_spin_population": 1.08, "dipole_moment_D": 0.0, "highest_filled_level_eV": -7.67, "orbital_gap_eV": 4.49, "zero_point_energy_kJ_per_mol": 9.9, "entropy_at_298_K_J_per_mol_K": 333, "strongest_harmonic_infrared_bands_[cm⁻¹,km/mol]": [[503, 340]], "atoms_Å": "Ti 0.000 0.000 0.000; Cl 0.498 -2.129 0.122; Cl -1.982 0.623 -0.694; Cl 1.484 1.506 0.572"}}, {"species": "iPr-amd", "name": "the neutral radical of the N,N'-diisopropylacetamidinato ligand", "formula": "C8H17N2", "smiles": "CC([N]C(C)C)=NC(C)C", "spin": "doublet", "⟨S²⟩_in_ωB97M-V": 0.785}], "notes_on_the_results": {"doubts": ["ωB97M-V's reaction energy is 41 kJ/mol below CCSD(T)'s 378 (both electronic), so the main value is unsure."]}, "run_times": ["search over shapes, conformers and spins, with the learned potential OrbMol-v2, 3 runs (4 to 31 atoms): 17 to 312 s each on 4 vCPUs (AMD EPYC).", "PBE0-D3(BJ) relaxations and vibrations, in the DFT code (31 atoms): 542 s on 16 vCPUs (AMD EPYC).", "single points in four functionals, with PBE0's charges and bond orders, in the DFT code (31 atoms): 223 s on 16 vCPUs (AMD EPYC).", "PBE0-D3(BJ) relaxations and vibrations, in the DFT code (4 atoms): 280 s on 4 vCPUs (AMD EPYC).", "single points in four functionals, with PBE0's charges and bond orders, in the DFT code (4 atoms): 59 s on 4 vCPUs (AMD EPYC).", "PBE0-D3(BJ) relaxations and vibrations, in the DFT code (27 atoms): 157 s on 8 vCPUs (AMD EPYC).", "single points in four functionals, with PBE0's charges and bond orders, in the DFT code (27 atoms): 99 s on 8 vCPUs (AMD EPYC).", "CCSD(T) in a triple-zeta basis, and MP2 in a quadruple-zeta one, in the DFT code, 2 runs (27 to 31 atoms): 72 to 79 s each on one H200.", "CCSD(T) in a triple-zeta basis, and MP2 in a quadruple-zeta one, in the DFT code (4 atoms): 104 s on 8 vCPUs (AMD EPYC).", "PBE0-D3(BJ) single points of the two unrelaxed fragments, in the DFT code (27 atoms): 16 s on 8 vCPUs (AMD EPYC)."]}